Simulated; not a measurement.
{"material": "amorphous SiO₂/largely crystalline HfO₂ with an oxide layer of 75% Ce and 25% V", "family": "dipole layers between amorphous silica and largely crystalline hafnia", "design": {"dopant": "V", "codopant": "Ce", "share": 75}, "added_cations_1e14_per_cm2": {"Ce": 5.44, "V": 1.81}, "method": "Learned potentials made this structure. NEP89 quenched the two films, and PET-MAD relaxed them, and then, with every mass set to 25 u, melted the middle of the stack at 5000 K, held it at 3200 K for 4.5 ps, cooled it to 1400 K in 9 ps and then to 100 K, and relaxed it. r²SCAN at 500 eV (PAW, Γ point, dipole correction) then relaxed it for up to 12 steps, towards 0.12 eV/Å. Atoms tagged 0 stayed where the potentials put them, and those tagged 2 moved as one body. The undoped stacks' and crystalline oxides' values were calculated beforehand in the DFT code, with the same PAW files. A threshold shift is the vacuum step of a blank, which is the same stack with a layer of HfO₂, less this stack's.", "check_against_measurements": "This method missed its check: for six elements, differences between mean shifts were 0.32 V off, where 0.25 was allowed and predicting no change gives 0.44. That supports a large change's direction, and not its size. The other quantities are unchecked. No measured shift was compared for Ce. No measured shift was compared for V.", "limits": "There is no silicon channel, gate metal or fixed charge, and the layer was put at the interface by hand. The potentials have no explicit long-range electrostatics. PET-MAD's energies favour large dipoles more than r²SCAN's do, so it probably exaggerates differences between layers. The slab's free faces can set its gap. The melt's height is fixed by an assumed volume for each oxide, which the added thickness mostly repeats.", "note": "This is one small glass. Its step scatters from glass to glass by 0.6 to 1.2 V, depending on the layer, so only the mean of many is a prediction. A state's shares are as the DFT code divides it among the atoms, and another division would give other shares.", "zero_of_the_shifts": "The blank only adds HfO₂ to HfO₂, which should shift nothing, yet its vacuum step lies 0.26 ± 0.05 V from that of the stack with no layer, for an unknown cause. So the zero of these shifts is unsure by about that much, and those from the blank were mostly more negative than the measured ones.", "threshold_shift_of_all_cells_V": {"mean": -0.461, "standard_error": 0.061, "cells": 122, "mean_from_the_stack_with_no_layer": -0.198}, "r2SCAN": {"vacuum_step_hafnia_less_silica_eV": -1.02, "slab_gap_eV": 0.907, "highest_filled_state_shares": {"O": 0.93, "Si": 0.01, "Hf": 0.04, "Ce": 0.02, "V": 0.0}, "lowest_empty_state_shares": {"O": 0.03, "Si": 0.0, "Hf": 0.0, "Ce": 0.96, "V": 0.0}, "threshold_shift_V": -0.908, "largest_force_left_eV_per_angstrom": 0.085, "dopants": {"Ce": {"effective_coordination_number": 4.84, "oxygen_bond_angstrom": 2.224, "share_of_its_oxygens_on_Si": 0.44, "share_of_its_oxygens_on_Hf": 0.59}, "V": {"effective_coordination_number": 3.89, "oxygen_bond_angstrom": 1.725, "share_of_its_oxygens_on_Si": 0.0, "share_of_its_oxygens_on_Hf": 0.38}}, "Si_O_Si_bridges": 39, "oxygens_on_one_Si": 18, "O_O_bonds": 0}, "structure_from_the_learned_potentials": {"cell_angstrom": [10.5, 10.5, 30.0], "elements": "O O O O Si O O Si Si Si O O Si O O O O Si Si O O O O O Si Si O Si O O O O O Si Si Si O Si Si Si Si O O O O O O Si O O O O O O O O O O Si Si Si O O Si O O Si O O O Si O O O O O Hf O O Hf O O O O Hf O O O O O O O Hf O Hf O Hf O O Hf O O Hf Hf Hf Hf O Hf Hf O O Hf O O Hf O O O O O O Hf Hf O Hf O O O O O Hf Hf Hf O O Hf O Hf O O Hf O O O Ce V O O Ce Ce O O O O Ce O O O Ce O O O O O O O V Ce O", "tags": "1011010000011000100100010110010101111111100011011001010111101110100100012111122221221221111122111222111211122112121221212111211212122222122112221111111111111111111111111", "positions_angstrom": [[2.935, 7.005, 10.128], [8.428, 9.501, 7.591], [1.251, 2.555, 9.758], [1.832, 4.149, 16.011], [6.46, 1.243, 6.114], [7.225, 7.205, 12.59], [7.334, 5.438, 5.832], [0.918, 10.482, 6.629], [5.293, 10.36, 8.359], [8.407, 6.592, 6.29], [3.147, 2.494, 6.198], [3.526, 5.821, 18.4], [6.745, 8.174, 11.381], [2.041, 4.934, 6.168], [6.105, 4.55, 8.081], [6.341, 0.931, 7.707], [5.251, 0.09, 9.94], [0.314, 2.493, 8.441], [7.405, 8.448, 8.286], [9.494, 10.206, 9.67], [0.814, 1.424, 7.351], [8.409, 8.034, 5.459], [5.873, 8.886, 7.898], [4.822, 5.195, 10.305], [0.693, 5.272, 7.035], [6.664, 10.114, 13.64], [3.231, 3.713, 13.637], [3.574, 0.929, 6.243], [9.287, 2.164, 8.834], [5.224, 2.692, 9.733], [3.861, 0.274, 7.718], [2.237, 10.089, 13.817], [2.281, 0.068, 5.731], [0.489, 9.588, 9.437], [4.227, 6.532, 10.969], [2.514, 9.611, 17.772], [1.556, 5.463, 13.339], [1.388, 6.738, 9.747], [8.923, 1.177, 10.082], [9.56, 5.461, 15.837], [1.01, 1.533, 11.017], [7.872, 6.982, 7.782], [10.147, 10.115, 5.68], [5.003, 0.852, 5.445], [6.735, 9.654, 12.076], [1.424, 0.079, 10.348], [0.218, 3.897, 7.7], [5.781, 1.471, 10.633], [1.78, 1.923, 12.366], [9.927, 5.966, 6.264], [1.153, 6.205, 8.263], [3.533, 6.057, 15.074], [7.592, 0.254, 5.454], [9.891, 1.562, 11.33], [3.555, 4.084, 8.208], [7.414, 1.446, 10.555], [5.232, 7.762, 10.939], [9.925, 6.702, 12.649], [0.3, 5.444, 12.218], [6.264, 4.364, 6.45], [3.176, 5.328, 13.673], [0.552, 8.09, 10.008], [0.871, 5.585, 10.733], [4.898, 4.13, 9.122], [10.254, 9.788, 12.992], [6.743, 2.852, 6.0], [3.355, 4.049, 6.583], [10.296, 3.926, 12.365], [0.94, 9.397, 7.833], [4.732, 4.597, 5.894], [8.635, 9.6, 5.982], [7.501, 8.342, 9.924], [4.606, 9.544, 22.74], [7.363, 8.98, 14.598], [6.904, 7.949, 19.165], [8.417, 4.31, 20.808], [1.094, 3.354, 14.014], [7.375, 0.798, 24.5], [2.077, 9.542, 22.534], [0.835, 2.544, 24.122], [7.374, 7.8, 24.511], [5.174, 1.662, 12.098], [7.374, 4.293, 24.506], [4.931, 4.298, 24.548], [0.563, 9.328, 20.664], [4.931, 7.792, 24.551], [4.61, 2.546, 22.735], [8.555, 7.976, 21.045], [0.297, 6.549, 15.81], [6.907, 0.764, 19.126], [3.351, 4.293, 20.79], [3.514, 7.424, 20.713], [6.08, 2.545, 24.129], [9.853, 9.544, 22.743], [4.7, 4.304, 19.21], [0.695, 0.987, 20.303], [4.851, 0.845, 19.445], [4.933, 0.797, 24.551], [7.326, 6.053, 22.551], [6.078, 9.544, 24.132], [8.938, 2.618, 18.879], [8.961, 6.117, 18.987], [7.454, 9.588, 20.292], [0.83, 6.045, 24.125], [2.47, 2.439, 16.852], [2.104, 6.21, 16.737], [8.525, 0.764, 21.028], [3.492, 7.794, 23.02], [6.074, 6.045, 24.132], [1.076, 5.754, 18.433], [5.792, 5.769, 19.905], [8.739, 7.796, 23.033], [4.412, 2.324, 15.887], [7.324, 9.546, 22.547], [7.615, 2.425, 20.381], [4.609, 6.046, 22.732], [10.187, 4.298, 24.553], [1.751, 0.448, 17.236], [2.128, 7.798, 24.498], [0.825, 4.237, 20.542], [9.855, 6.048, 22.739], [1.991, 2.53, 20.325], [7.675, 6.305, 20.343], [0.695, 7.424, 20.775], [3.495, 4.296, 23.017], [3.449, 1.069, 20.876], [7.504, 1.007, 13.643], [2.081, 2.547, 22.534], [5.598, 7.297, 16.635], [2.128, 4.291, 24.491], [1.998, 6.022, 20.304], [3.497, 0.795, 23.017], [8.743, 4.297, 23.032], [10.188, 0.796, 24.551], [9.857, 2.548, 22.739], [0.833, 9.542, 24.124], [5.413, 9.619, 20.333], [8.745, 0.796, 23.029], [2.128, 0.792, 24.488], [9.526, 9.651, 19.271], [9.971, 4.465, 18.957], [2.079, 6.051, 22.538], [10.186, 7.793, 24.555], [7.33, 2.55, 22.545], [3.748, 1.266, 13.659], [0.647, 0.113, 14.188], [1.864, 9.299, 19.215], [5.688, 2.748, 20.089], [6.051, 6.83, 14.87], [10.106, 0.918, 18.315], [9.823, 4.339, 14.672], [4.077, 10.055, 18.045], [0.993, 2.742, 18.322], [0.014, 9.703, 15.451], [9.324, 8.093, 14.088], [8.297, 6.401, 15.342], [9.374, 4.49, 17.061], [5.799, 4.101, 17.476], [4.799, 7.778, 19.0], [2.561, 8.183, 17.007], [3.991, 6.16, 12.546], [5.154, 10.248, 14.185], [1.924, 1.741, 15.017], [3.526, 2.508, 18.658], [10.155, 1.786, 14.205], [7.325, 2.365, 15.95], [5.935, 3.274, 15.999], [8.338, 2.842, 13.828], [6.255, 4.316, 14.657]]}, "structure_after_r2SCAN": {"cell_angstrom": [10.5, 10.5, 30.0], "elements": "O O O O Si O O Si Si Si O O Si O O O O Si Si O O O O O Si Si O Si O O O O O Si Si Si O Si Si Si Si O O O O O O Si O O O O O O O O O O Si Si Si O O Si O O Si O O O Si O O O O O Hf O O Hf O O O O Hf O O O O O O O Hf O Hf O Hf O O Hf O O Hf Hf Hf Hf O Hf Hf O O Hf O O Hf O O O O O O Hf Hf O Hf O O O O O Hf Hf Hf O O Hf O Hf O O Hf O O O Ce V O O Ce Ce O O O O Ce O O O Ce O O O O O O O V Ce O", "tags": "1011010000011000100100010110010101111111100011011001010111101110100100012111122221221221111122111222111211122112121221212111211212122222122112221111111111111111111111111", "positions_angstrom": [[2.874, 6.988, 10.124], [8.428, 9.501, 7.591], [1.255, 2.535, 9.765], [2.093, 4.064, 15.979], [6.46, 1.243, 6.114], [6.954, 6.989, 12.508], [7.334, 5.438, 5.832], [0.918, 10.482, 6.629], [5.293, 10.36, 8.359], [8.407, 6.592, 6.29], [3.147, 2.494, 6.198], [3.897, 5.712, 18.303], [6.694, 8.082, 11.329], [2.041, 4.934, 6.168], [6.105, 4.55, 8.081], [6.341, 0.931, 7.707], [5.277, 0.109, 9.943], [0.314, 2.493, 8.441], [7.405, 8.448, 8.286], [9.501, 10.196, 9.668], [0.814, 1.424, 7.351], [8.409, 8.034, 5.459], [5.873, 8.886, 7.898], [4.834, 5.239, 10.262], [0.693, 5.272, 7.035], [6.922, 9.997, 13.603], [3.37, 3.681, 13.525], [3.574, 0.929, 6.243], [9.287, 2.164, 8.834], [5.229, 2.711, 9.77], [3.861, 0.274, 7.718], [2.464, 10.001, 13.854], [2.281, 0.068, 5.731], [0.488, 9.571, 9.425], [4.211, 6.571, 10.904], [2.912, 9.504, 17.723], [1.659, 5.42, 13.338], [1.331, 6.726, 9.755], [8.961, 1.166, 10.079], [9.777, 5.325, 15.881], [1.064, 1.494, 11.015], [7.872, 6.982, 7.782], [10.147, 10.115, 5.68], [5.003, 0.852, 5.445], [6.843, 9.526, 12.057], [1.445, 0.042, 10.335], [0.218, 3.897, 7.7], [5.839, 1.482, 10.614], [1.88, 1.816, 12.358], [9.927, 5.966, 6.264], [1.153, 6.205, 8.263], [3.748, 5.97, 15.0], [7.592, 0.254, 5.454], [9.934, 1.529, 11.346], [3.555, 4.084, 8.208], [7.462, 1.449, 10.553], [5.16, 7.848, 10.818], [9.937, 6.619, 12.837], [0.342, 5.423, 12.288], [6.264, 4.364, 6.45], [3.303, 5.295, 13.599], [0.5, 8.079, 10.003], [0.782, 5.611, 10.766], [4.898, 4.13, 9.122], [10.471, 9.66, 13.133], [6.743, 2.852, 6.0], [3.355, 4.049, 6.583], [10.404, 3.868, 12.388], [0.94, 9.397, 7.833], [4.732, 4.597, 5.894], [8.635, 9.6, 5.982], [7.509, 8.275, 9.914], [5.059, 9.42, 22.677], [7.658, 8.836, 14.505], [7.344, 7.833, 19.11], [8.854, 4.184, 20.74], [1.297, 3.288, 14.016], [7.828, 0.674, 24.436], [2.53, 9.418, 22.47], [1.288, 2.42, 24.059], [7.827, 7.676, 24.448], [5.353, 1.658, 12.127], [7.827, 4.169, 24.442], [5.384, 4.174, 24.485], [1.02, 9.182, 20.654], [5.384, 7.668, 24.488], [5.063, 2.422, 22.672], [9.0, 7.859, 20.987], [0.52, 6.43, 15.844], [7.341, 0.632, 19.07], [3.805, 4.171, 20.708], [3.965, 7.288, 20.63], [6.532, 2.421, 24.065], [10.306, 9.42, 22.679], [5.106, 4.196, 19.095], [1.141, 0.861, 20.266], [5.276, 0.722, 19.351], [5.386, 0.673, 24.488], [7.779, 5.929, 22.487], [6.531, 9.42, 24.068], [9.356, 2.475, 18.857], [9.432, 6.037, 18.988], [7.877, 9.462, 20.25], [1.282, 5.921, 24.061], [2.789, 2.364, 16.82], [2.424, 6.104, 16.73], [8.972, 0.642, 20.952], [3.944, 7.671, 22.956], [6.527, 5.922, 24.068], [1.454, 5.624, 18.421], [6.238, 5.632, 19.744], [9.192, 7.672, 22.97], [4.662, 2.261, 15.729], [7.777, 9.422, 22.483], [8.024, 2.301, 20.336], [5.061, 5.923, 22.668], [10.64, 4.174, 24.49], [2.17, 0.366, 17.216], [2.581, 7.674, 24.434], [1.266, 4.112, 20.535], [10.308, 5.924, 22.675], [2.436, 2.419, 20.284], [8.096, 6.195, 20.287], [1.152, 7.296, 20.763], [3.947, 4.172, 22.953], [3.91, 0.961, 20.798], [7.804, 0.853, 13.543], [2.534, 2.423, 22.47], [5.843, 7.25, 16.516], [2.581, 4.168, 24.428], [2.441, 5.893, 20.263], [3.949, 0.671, 22.954], [9.195, 4.173, 22.968], [10.641, 0.672, 24.488], [10.31, 2.424, 22.676], [1.286, 9.418, 24.06], [5.832, 9.498, 20.236], [9.198, 0.672, 22.965], [2.581, 0.669, 24.424], [9.969, 9.498, 19.244], [10.367, 4.337, 18.979], [2.531, 5.927, 22.475], [10.638, 7.669, 24.492], [7.783, 2.427, 22.481], [3.957, 1.173, 13.649], [0.892, 0.079, 14.238], [2.3, 9.194, 19.178], [6.119, 2.647, 19.935], [6.273, 6.728, 14.734], [10.528, 0.774, 18.342], [10.009, 4.209, 14.708], [4.488, 9.917, 17.954], [1.385, 2.654, 18.314], [0.298, 9.74, 15.592], [9.708, 8.019, 14.424], [8.525, 6.29, 15.404], [9.653, 4.361, 17.111], [6.087, 4.057, 17.267], [5.233, 7.668, 18.892], [2.844, 8.096, 16.921], [4.02, 6.192, 12.475], [5.436, 10.213, 14.201], [2.122, 1.666, 15.008], [3.936, 2.392, 18.556], [10.369, 1.7, 14.168], [7.563, 2.292, 15.734], [6.182, 3.215, 15.808], [8.58, 2.742, 13.638], [6.469, 4.246, 14.458]]}, "run_times": ["melt and quench of 2 cells with the learned potential PET-MAD, 64 runs (169 atoms): 2,076 to 7,426 s each on 4 vCPUs (AMD EPYC, Intel Xeon).", "r²SCAN relaxation, 126 runs (169 atoms): 527 to 4,284 s each on 16 vCPUs (AMD EPYC, Intel Xeon).", "HSE06 single point, 4 runs (169 atoms): 1,064 to 1,341 s each on 16 vCPUs (AMD EPYC, Intel Xeon).", "r²SCAN relaxation, with no result as it passed its time limit: 21,604 s on 16 vCPUs (Intel Xeon)."]}